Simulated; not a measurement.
{"formula": "KMgMoF6", "space_group": "Imma", "property": "Bader charges", "method": {"name": "r²SCAN+U (U = 2.7 eV on Mo), with Bader's analysis of the density", "program": "our DFT code", "known_error": "In our tests on over 100 crystals, our DFT code's and VASP's mean charges of an element differed by 0.01 e in the median, and by about 0.3 e at most, in perchlorates, where our DFT code's match a calculation with all the electrons."}, "notes": ["Sites are numbered by element in the order of the structure's list, and are given only where an element's atoms differ by 0.05 e or more.", "A Bader charge is not an oxidation state: in a salt it's usually smaller, and in an alloy it also counts how the atoms share the space.", "Our own script averages the atoms' charges, and gives any maximum of the density on a bond between two like atoms of a non-metal or metalloid to those atoms.", "The remaining notes are on the crystal's structure and ground state.", "The gap in r²SCAN+U may be too narrow, but a U on Mo or W can also open a gap in a crystal that is really a metal.", "r²SCAN+U can choose the wrong magnetic order, or give one to a crystal that really has none."], "caution": "The crystal's structure or ground state is in some doubt; see the notes after the results.", "values": {"mean_charges_e": {"K": 0.93, "Mg": 1.79, "Mo": 2.18, "F": -0.82}, "charges_of_unlike_sites_e": {"F1": -0.89, "F2": -0.76, "F3": -0.81}, "mean_basin_volumes_Å3": {"K": 22.8, "Mg": 4.4, "Mo": 13.0, "F": 15.7}}, "structure": {"cell": {"a": 7.317, "b": 7.555, "c": 10.576}, "sites": [["K", "4e", 0, 0.25, 0.545], ["Mg", "4c", 0.25, 0.25, 0.25], ["Mo", "4a", 0, 0, 0], ["F", "4e", 0, 0.25, 0.2962], ["F", "4e", 0, 0.25, 0.917], ["F", "16j", 0.2152, 0.0657, 0.1159]], "relaxed_in": "r²SCAN+U (U = 2.7 eV on Mo)", "starting_structure": "a calculated one from the Alexandria database"}, "ground_state": {"method": "r²SCAN+U", "program": "our DFT code", "energy_above_hull_meV_per_atom": 31, "magnetic_order": "ferromagnetic", "kind_of_order_is_decided_in_this_method": false}, "notes_on_the_results": {"notes": ["The basins leave out 8% of the cell, where the density is under 0.001 electrons per bohr³.", "The remaining notes are on the crystal's structure and ground state.", "The magnetic order is undecided, since the lowest states are too close to rank with confidence.", "The gap depends on the order: in r²SCAN+U and on the same k-points, another state, with opposed spins and no net moment, has a gap that is 0.33 eV wider."]}, "run_times": {"this_property": ["Our DFT code, r²SCAN+U single point with Bader charges (18 atoms, 128 k-points, spin-polarised): 22 s on 16 vCPUs (Intel Xeon)."]}}